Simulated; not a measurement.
{"formula": "RuIr5Ga4", "space_group": "P4/mmm", "property": "electric field gradients and quadrupole couplings", "method": {"name": "r²SCAN", "program": "dft", "known_error": "These runs use's own PAW data, which differ from the ground state's."}, "notes": ["The gradients are for atoms at rest. Vzz is the tensor's principal value of largest size. A coupling is the size of eQVzz/h, for the isotope's tabulated quadrupole moment Q (Stone, IAEA, INDC(NDS)-0833, 2021). A site's number counts its element's sites in the structure's order.", "Spin–orbit coupling is left out, which can move the gradients at and beside Ir. In our tests it moved some heavy elements' by next to nothing, and Bi's in Bi₂Se₃ by over half."], "caution": "Some of these results are doubtful; see the notes after them.", "structure": {"cell": {"a": 2.84, "c": 17.252}, "sites": [["Ru", "1a", 0, 0, 0], ["Ir", "1d", 0.5, 0.5, 0.5], ["Ir", "2h", 0.5, 0.5, 0.1048], ["Ir", "2h", 0.5, 0.5, 0.3044], ["Ga", "2g", 0, 0, 0.2063], ["Ga", "2g", 0, 0, 0.4022]], "relaxed_in": "r²SCAN", "starting_structure": "a calculated one from the Alexandria database"}, "values": {"sites": {"Ru": {"Vzz_1e21_V_per_m2": -5.64, "asymmetry": 0.0, "isotope": "101Ru", "quadrupole_coupling_size_MHz": 62.8, "highest_NQR_line_MHz": 18.8}, "Ir1": {"Vzz_1e21_V_per_m2": 23.6, "asymmetry": 0.0, "Vzz_axis": "along c", "isotope": "191Ir", "quadrupole_coupling_size_MHz": 465, "highest_NQR_line_MHz": 233}, "Ir2": {"Vzz_1e21_V_per_m2": 4.11, "asymmetry": 0.0, "Vzz_axis": "along c", "isotope": "191Ir", "quadrupole_coupling_size_MHz": 81.2, "highest_NQR_line_MHz": 40.6}, "Ir3": {"Vzz_1e21_V_per_m2": 24.2, "asymmetry": 0.0, "Vzz_axis": "along c", "isotope": "191Ir", "quadrupole_coupling_size_MHz": 478, "highest_NQR_line_MHz": 239}, "Ga1": {"Vzz_1e21_V_per_m2": -3.83, "asymmetry": 0.0, "isotope": "69Ga", "quadrupole_coupling_size_MHz": 15.8, "highest_NQR_line_MHz": 7.92}, "Ga2": {"Vzz_1e21_V_per_m2": -2.76, "asymmetry": 0.0, "isotope": "69Ga", "quadrupole_coupling_size_MHz": 11.4, "highest_NQR_line_MHz": 5.7}}}, "ground_state": {"method": "r²SCAN", "program": "dft", "energy_above_hull_meV_per_atom": 88, "magnetic_order": "none"}, "notes_on_the_results": {"notes": ["By Löwdin's projections in the DFT code, Ir1's d orbitals hold 8.16 electrons, and dxy + dx²−y² − (dxz + dyz)/2 − dz² is −0.06, with z along the axis of Vzz; Ir2's d orbitals hold 7.96 electrons, and dxy + dx²−y² − (dxz + dyz)/2 − dz² is −0.11, with z along the axis of Vzz; Ir3's d orbitals hold 8.16 electrons, and dxy + dx²−y² − (dxz + dyz)/2 − dz² is −0.06, with z along the axis of Vzz. These counts move charge from anions to cations, so they compare only between sites with like neighbours, and to about 0.03 electron. A positive imbalance makes Vzz more positive, but uneven p orbitals, which aren't counted, often outweigh it.", "The gradient at Ir1, Ir2 and Ir3 is less sure than the known error says.", "At Ru, Ga1 and Ga2, a coarser mesh of k-points may change the gradient by up to a quarter, or by 0.04 × 10²¹ V/m² where it is small."]}, "run_times": {"this_property": ["r²SCAN single point with electric field gradients (10 atoms, 2,904 k-points): 3.0 min on 4 vCPUs (Intel Xeon).", "r²SCAN single point with electric field gradients on a coarser k-mesh as a check (10 atoms, 1,452 k-points): 76 s on 4 vCPUs (Intel Xeon).", "r²SCAN single point (10 atoms, 576 k-points): 49 s on 4 vCPUs (Intel Xeon).", "Together these used 20 vCPU-minutes."]}}